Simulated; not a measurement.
{"formula": "La4Co2Ni5", "space_group": "P2/m", "property": "orbital make-up of the electronic states", "method": {"name": "r²SCAN, with Löwdin's projections of the states", "program": "our DFT code", "known_error": "In our tests on 61 crystals, our DFT code and VASP agreed within 0.05 eV on a centre and 1 point on a share nine times in ten, but another choice of orbitals often changes a share by 10 to 60% of itself, and typically moves a centre by 0.1 eV, or by 0.3 for an early metal's d and 0.7 for a metal's p."}, "notes": ["Our DFT code projects the states on free atoms' orbitals, made orthogonal by Löwdin's method, and our own script averages over energy, so counts and shares are approximate.", "A shell's centre is the mean energy of the middle 80% of its filled states, over all its element's atoms, and its marks are the means around their 10% and 90% points. Its count includes its share of the bonds, so a formally empty shell has one too.", "Energies are from the Fermi level, and states are counted down to −12 eV, or −17 for La 5d. A shell may have gaps between its marks, so its centre is a mean and needn't be a level. Weight in a distant band can pull a mark far out, and the centre too.", "Densities of states are of both spins, and are converged to about 5%, except beside narrow peaks and in dips. Those at the Fermi level are averaged over about 0.1 eV, so beside a steep edge they take in its tail.", "The rest of the states lies in shells that aren't named, such as most elements' outer s, or in no orbital, as between the atoms. Most metals' empty p shells aren't projected on, so their neighbours' counts and shares take in part of that weight.", "The d shell of La is wide enough to take in part of the neighbours' states, so its weight in the filled states and at the Fermi level can be too high.", "The f shell of La is empty in the free atom, so its count is mixed in from other states, and its weight in the filled states and at the Fermi level depends much on the projection.", "The remaining notes are on the crystal's structure and ground state.", "r²SCAN puts the magnetic metals Cr, Fe and Co too low in energy beside many of their compounds, so one that has been made can seem unstable, most of all where that element is among its competing phases.", "r²SCAN can give a metal moments that are too large, or that the real one lacks, and can choose the wrong order."], "values": {"filled_shells": {"La 5d": {"electrons_per_atom": 2.4, "centre_eV": -2.38, "lower_mark_eV": -4.1, "upper_mark_eV": -0.6}, "La 4f": {"electrons_per_atom": 0.2, "centre_eV": -1.65, "lower_mark_eV": -2.9, "upper_mark_eV": -0.4}, "Co 3d": {"electrons_per_atom": 7.8, "centre_eV": -2.23, "lower_mark_eV": -3.8, "upper_mark_eV": -0.7}, "Ni 3d": {"electrons_per_atom": 8.9, "centre_eV": -1.83, "lower_mark_eV": -2.8, "upper_mark_eV": -0.9}}, "states_at_the_fermi_level_per_eV_per_atom": 0.54, "mean_states_per_eV_per_atom_in_ranges_from_the_fermi_level": {"−1.5 to 0 eV": 1.43, "−0.3 to 0 eV": 0.59, "0 to 0.3 eV": 0.61, "0 to 1.5 eV": 0.88}, "shares_at_the_fermi_level_percent": {"La 5d": 31, "Ni 3d": 29, "Co 3d": 15, "La 4f": 4, "the rest": 21}, "states_at_the_fermi_level_per_eV_per_atom_of_its_element": {"La 5d": 0.46, "La 4f": 0.055, "Co 3d": 0.46, "Ni 3d": 0.35}}, "structure": {"cell": {"a": 6.545, "b": 4.135, "c": 7.789, "beta": 91.78}, "sites": [["La", "2m", 0.2366, 0, 0.6151], ["La", "2m", 0.262, 0, 0.1145], ["Co", "2n", 0.4147, 0.5, 0.3752], ["Ni", "1b", 0, 0.5, 0], ["Ni", "2n", 0.0489, 0.5, 0.3145], ["Ni", "2n", 0.3358, 0.5, 0.8546]], "relaxed_in": "r²SCAN", "starting_structure": "a calculated one from the Alexandria database"}, "ground_state": {"method": "r²SCAN", "program": "our DFT code", "energy_above_hull_meV_per_atom": 110, "magnetic_order": "antiferromagnetic"}, "notes_on_the_results": {"notes": ["Within 1.5 eV of the Fermi level the density of states, per eV and atom and averaged over about 0.1 eV, is highest (3.04) at the lower end of that range. Within 1.5 eV of the Fermi level it is lowest (0.54) at −0.05 eV."]}, "run_times": {"this_property": ["Our DFT code, r²SCAN single point with density of states (22 atoms, 150 k-points, 810-point k-mesh for the density of states, spin-polarised): 5.9 min on 16 vCPUs (Intel Xeon)."]}}